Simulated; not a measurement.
{"formula": "Ce2RuAl", "space_group": "P6_3cm", "property": "Bader charges", "method": {"name": "r²SCAN, with Bader's analysis of the density", "program": "our DFT code", "known_error": "In our tests on over 100 crystals, our DFT code's and VASP's mean charges of an element differed by 0.01 e in the median, and by about 0.3 e at most, in perchlorates, where our DFT code's match a calculation with all the electrons."}, "notes": ["Sites are numbered by element in the order of the structure's list, and are given only where an element's atoms differ by 0.05 e or more.", "A Bader charge is not an oxidation state: in a salt it's usually smaller, and in an alloy it also counts how the atoms share the space.", "Our own script averages the atoms' charges, and gives any maximum of the density on a bond between two like atoms of a non-metal or metalloid to those atoms.", "Electrons between the atoms, as in an electride, count as an atom's unless the density has a maximum there.", "The remaining notes are on the crystal's structure and ground state.", "r²SCAN leaves the 4f electron of trivalent Ce at the Fermi level, which can make an insulator a metal. A partly filled 4f shell has several states in r²SCAN, and a calculation can end in one that is up to 0.1 eV per atom above the lowest.", "r²SCAN can give a metal moments that are too large, or that the real one lacks, and can choose the wrong order."], "caution": "The crystal's structure or ground state is in some doubt; see the notes after the results.", "structure": {"cell": {"a": 7.821, "c": 9.847}, "sites": [["Ce", "6c", 0.2543, 0, 0], ["Ce", "6c", 0.4225, 0, 0.3188], ["Ru", "6c", 0.3484, 0, 0.6659], ["Al", "2a", 0, 0, 0.2477], ["Al", "4b", "1/3", "2/3", 0.0848]], "relaxed_in": "r²SCAN", "starting_structure": "a calculated one from the Materials Project"}, "values": {"mean_charges_e": {"Ce": 0.88, "Ru": -2.0, "Al": 0.25}, "charges_of_unlike_sites_e": {"Ce1": 0.82, "Ce2": 0.93, "Al1": -0.17, "Al2": 0.47}, "mean_basin_volumes_Å3": {"Ce": 22.0, "Ru": 26.3, "Al": 16.8}}, "ground_state": {"method": "r²SCAN", "program": "our DFT code", "energy_above_hull_meV_per_atom": 0, "magnetic_order": "ferromagnetic", "kind_of_order_is_decided_in_this_method": false}, "notes_on_the_results": {"notes": ["The remaining notes are on the crystal's structure and ground state.", "The magnetic order is undecided, since the lowest states are too close to rank with confidence."]}, "run_times": {"this_property": ["Our DFT code, r²SCAN single point with Bader charges (24 atoms, 240 k-points, spin-polarised): 4.3 min on 16 vCPUs (AMD EPYC)."]}}